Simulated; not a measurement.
{"material": "amorphous Ho₂Mg₂O₅ on monolayer MoSe₂", "family": "amorphous insulators on monolayer channels", "design": {"channel": "MoSe2", "host": "Mg", "guest": "Ho", "share": 0.5, "nitrogen": 0}, "what": "one cell of amorphous Ho₂Mg₂O₅", "formula": "Ho24Mg24O60", "method": "Quenched from the melt with the learned potential PET-MAD, which also gave the vibrations, and relaxed with its cell in r²SCAN (our DFT code). The gap with vibrations is from one snapshot, so its difference from the gap at rest is noisy. A gap is at Γ. It passes over one filled level for every 20 anions, and up to as many empty ones that are spread over fewer than ten atoms. The optical permittivity is from r²SCAN in VASP.", "check_against_measurements": {"summary": "This method failed its check, against 20 barriers for holes by photoemission on MoS₂ and WS₂ of one or more layers. A change of insulator was 1.31 eV off (root mean square), where 0.5 was allowed and predicting no change gives 1.28. The values were 1.0 eV off, and the worst, one each of TiO₂ and ZnO, 2.5 eV. Three changes of channel on silica were 0.95 eV off, against 0.57. Six conduction edges by internal photoemission were from 0.4 eV too low to 1.4 eV too high. These figures are from before hydrogen was tethered to the anions in the melt. The channel's gap, which the barrier for electrons subtracts, is unchecked, as are the density, the permittivity and the bonds.", "properties": {}}, "known_limit": "Where our DFT code holds a lanthanide's 4f shell in the core, it uses pslibrary's PAW files with an added f projector. That projector was set by agreement with VASP, so a repeat in VASP isn't wholly independent.", "caveats": ["The learned potential treated Ho as Y. DFT has Ho with its 4f shell in the core, so the edges leave out any 4f levels.", "By our own rule, a cell is partly crystallised if its cations' strongest Bragg peak is over half a perfect crystal's. Glassy ones have 0.15 to 0.4 of it, and some lie between.", "The hybrid's gaps of these glasses can miss those of real films by about 2 eV either way. Silica's is 9.9 eV against a measured 8.9 (Afanas'ev and Stesmans, 2000)."], "quench_ps": 13.8, "partly_crystallised": false, "density_g_cm3": 6.417, "optical_permittivity_zz": 3.384, "gap_ev": {"r2scan": 3.803, "hse06": 4.765, "dielectric_dependent_pbe0": 5.911, "dielectric_dependent_pbe0_with_vibrations": 5.653}, "cations": {"Ho": {"anions_around": 6.208, "median_bond_angstrom": 2.266}, "Mg": {"anions_around": 4.708, "median_bond_angstrom": 2.028}}, "largest_force_left_ev_angstrom": 0.054, "structure_from_learned_potential": {"lattice_angstrom": [[11.322, 0.0, 0.0], [0.0, 11.322, 0.0], [0.0, 0.0, 11.322]], "sites_fractional": [["Mg", 0.8071, 0.673, 0.5738], ["Ho", 0.1288, 0.5466, 0.1738], ["Mg", 0.1781, 0.2821, 0.0083], ["O", 0.9662, 0.4401, 0.2262], ["Ho", 0.0851, 0.8556, 0.6514], ["O", 0.723, 0.3965, 0.1958], ["Ho", 0.3761, 0.4084, 0.2334], ["Mg", 0.6168, 0.26, 0.1407], ["O", 0.4984, 0.5381, 0.5098], ["O", 0.2396, 0.5156, 0.3556], ["O", 0.7823, 0.1558, 0.1077], ["Mg", 0.8951, 0.5106, 0.3669], ["O", 0.9869, 0.6794, 0.2898], ["O", 0.3668, 0.2698, 0.6381], ["O", 0.1956, 0.3459, 0.1696], ["O", 0.5266, 0.2793, 0.2958], ["Mg", 0.475, 0.4069, 0.6226], ["Mg", 0.8163, 0.7422, 0.2852], ["Ho", 0.2003, 0.1515, 0.2315], ["Mg", 0.0373, 0.6873, 0.4531], ["Ho", 0.251, 0.1066, 0.6639], ["Ho", 0.636, 0.4121, 0.384], ["O", 0.7648, 0.6153, 0.4095], ["O", 0.2887, 0.2591, 0.3741], ["Mg", 0.6172, 0.5215, 0.1181], ["O", 0.7844, 0.1125, 0.3588], ["O", 0.2977, 0.683, 0.8844], ["Ho", 0.0484, 0.8466, 0.2054], ["Ho", 0.7018, 0.404, 0.7937], ["O", 0.5718, 0.0357, 0.5513], ["O", 0.596, 0.2901, 0.5524], ["O", 0.5075, 0.3756, 0.0585], ["O", 0.0351, 0.899, 0.015], ["O", 0.7828, 0.7565, 0.8552], ["O", 0.8411, 0.3042, 0.6884], ["Mg", 0.8612, 0.5194, 0.1027], ["O", 0.139, 0.9739, 0.3167], ["Ho", 0.8689, 0.2691, 0.2477], ["O", 0.5295, 0.6314, 0.9968], ["Ho", 0.6623, 0.776, 0.0254], ["Mg", 0.4145, 0.4917, 0.9641], ["O", 0.4129, 0.0846, 0.7881], ["O", 0.8199, 0.3581, 0.4225], ["Mg", 0.502, 0.8974, 0.2899], ["O", 0.8924, 0.9095, 0.3035], ["Mg", 0.4169, 0.0162, 0.1027], ["Ho", 0.1687, 0.0314, 0.9471], ["O", 0.5941, 0.9085, 0.8731], ["O", 0.0765, 0.0377, 0.5959], ["O", 0.1883, 0.7359, 0.1412], ["O", 0.7891, 0.4772, 0.9451], ["Ho", 0.2091, 0.3714, 0.7349], ["Mg", 0.9197, 0.0689, 0.0389], ["O", 0.2875, 0.5503, 0.6649], ["O", 0.671, 0.7866, 0.5764], ["O", 0.4216, 0.7965, 0.4149], ["O", 0.8467, 0.0809, 0.5801], ["O", 0.0505, 0.7457, 0.8103], ["O", 0.8888, 0.048, 0.8659], ["O", 0.0371, 0.2056, 0.338], ["Mg", 0.2714, 0.9079, 0.4069], ["Ho", 0.3967, 0.8973, 0.8349], ["Mg", 0.8956, 0.8754, 0.91], ["O", 0.1842, 0.7706, 0.5029], ["Ho", 0.3702, 0.7238, 0.0766], ["Ho", 0.6874, 0.0691, 0.9338], ["Ho", 0.4391, 0.2331, 0.9271], ["O", 0.7899, 0.9287, 0.056], ["O", 0.8123, 0.5448, 0.6879], ["O", 0.2956, 0.3699, 0.9083], ["O", 0.6187, 0.2201, 0.8238], ["O", 0.0586, 0.4919, 0.7672], ["O", 0.6647, 0.8593, 0.3268], ["Ho", 0.9801, 0.0473, 0.4237], ["Mg", 0.1725, 0.6216, 0.777], ["Ho", 0.5866, 0.6822, 0.4089], ["Mg", 0.5356, 0.1615, 0.6782], ["O", 0.4656, 0.7776, 0.6976], ["O", 0.3902, 0.0291, 0.2818], ["O", 0.2991, 0.1471, 0.0478], ["Mg", 0.7691, 0.2348, 0.5355], ["O", 0.3113, 0.9099, 0.0057], ["O", 0.9318, 0.792, 0.5487], ["O", 0.5451, 0.1216, 0.0518], ["O", 0.5107, 0.4735, 0.7826], ["O", 0.0106, 0.6059, 0.0237], ["Ho", 0.1231, 0.3609, 0.4193], ["Ho", 0.7344, 0.9525, 0.4916], ["Ho", 0.3173, 0.6242, 0.4875], ["Mg", 0.6454, 0.7968, 0.748], ["O", 0.319, 0.5407, 0.1056], ["O", 0.0145, 0.5199, 0.4922], ["O", 0.7512, 0.6527, 0.1462], ["O", 0.214, 0.9438, 0.7736], ["O", 0.0643, 0.148, 0.0769], ["O", 0.5297, 0.5483, 0.2736], ["Ho", 0.9621, 0.1597, 0.7174], ["Ho", 0.9092, 0.6001, 0.851], ["O", 0.1419, 0.1925, 0.8252], ["O", 0.5083, 0.8559, 0.1278], ["Ho", 0.4446, 0.1616, 0.4271], ["Mg", 0.1224, 0.7442, 0.9739], ["Mg", 0.4685, 0.8928, 0.5646], ["Mg", 0.4219, 0.6228, 0.7601], ["Mg", 0.7626, 0.0001, 0.2208], ["Mg", 0.9491, 0.4353, 0.6327], ["O", 0.3388, 0.0066, 0.529], ["O", 0.0878, 0.2964, 0.5999]]}, "structure_after_r2scan": {"lattice_angstrom": [[11.296, -0.046, 0.048], [-0.046, 11.203, 0.027], [0.048, 0.027, 11.249]], "sites_fractional": [["Mg", 0.805, 0.6741, 0.5732], ["Ho", 0.1304, 0.5466, 0.1747], ["Mg", 0.1784, 0.2844, 0.0098], ["O", 0.9688, 0.4383, 0.2279], ["Ho", 0.0832, 0.8565, 0.6507], ["O", 0.7249, 0.3963, 0.1973], ["Ho", 0.3762, 0.41, 0.2358], ["Mg", 0.6172, 0.2593, 0.1424], ["O", 0.4981, 0.5388, 0.5068], ["O", 0.2419, 0.5166, 0.3561], ["O", 0.7824, 0.1569, 0.1084], ["Mg", 0.8967, 0.512, 0.3675], ["O", 0.9883, 0.6794, 0.2893], ["O", 0.3653, 0.2687, 0.6332], ["O", 0.1955, 0.3472, 0.1724], ["O", 0.526, 0.2801, 0.2983], ["Mg", 0.4745, 0.4081, 0.6218], ["Mg", 0.8177, 0.7427, 0.2832], ["Ho", 0.2007, 0.1526, 0.2326], ["Mg", 0.0381, 0.6895, 0.4531], ["Ho", 0.2491, 0.1063, 0.6639], ["Ho", 0.6371, 0.4129, 0.3835], ["O", 0.7637, 0.6148, 0.4088], ["O", 0.2874, 0.2598, 0.3747], ["Mg", 0.6187, 0.5202, 0.1147], ["O", 0.7848, 0.1113, 0.3599], ["O", 0.2945, 0.6847, 0.8842], ["Ho", 0.0505, 0.8478, 0.2041], ["Ho", 0.7018, 0.4037, 0.7923], ["O", 0.5739, 0.0358, 0.5525], ["O", 0.5957, 0.2915, 0.552], ["O", 0.5084, 0.3749, 0.0589], ["O", 0.0361, 0.8994, 0.0139], ["O", 0.7816, 0.7551, 0.8559], ["O", 0.84, 0.3024, 0.6896], ["Mg", 0.8622, 0.5166, 0.1038], ["O", 0.1391, 0.9735, 0.3178], ["Ho", 0.8683, 0.2678, 0.2507], ["O", 0.5285, 0.6337, 0.9907], ["Ho", 0.6611, 0.7771, 0.0254], ["Mg", 0.4156, 0.4903, 0.9645], ["O", 0.4082, 0.0874, 0.7905], ["O", 0.82, 0.3579, 0.423], ["Mg", 0.5022, 0.8995, 0.2906], ["O", 0.8945, 0.9104, 0.2999], ["Mg", 0.4158, 0.0157, 0.1037], ["Ho", 0.1703, 0.0335, 0.9473], ["O", 0.5925, 0.91, 0.8727], ["O", 0.0764, 0.0385, 0.595], ["O", 0.1896, 0.7358, 0.1418], ["O", 0.7883, 0.4731, 0.9455], ["Ho", 0.2088, 0.3696, 0.7344], ["Mg", 0.92, 0.0708, 0.0383], ["O", 0.2885, 0.5482, 0.6648], ["O", 0.6678, 0.7851, 0.5758], ["O", 0.4222, 0.7955, 0.4149], ["O", 0.8484, 0.0792, 0.5805], ["O", 0.0477, 0.7447, 0.8086], ["O", 0.8888, 0.0497, 0.8649], ["O", 0.0367, 0.2045, 0.3385], ["Mg", 0.2738, 0.9112, 0.4065], ["Ho", 0.3946, 0.8989, 0.833], ["Mg", 0.8955, 0.8752, 0.9101], ["O", 0.185, 0.7701, 0.5076], ["Ho", 0.3697, 0.7243, 0.0729], ["Ho", 0.6877, 0.0694, 0.9342], ["Ho", 0.4404, 0.2332, 0.929], ["O", 0.7884, 0.9284, 0.0552], ["O", 0.8124, 0.5448, 0.6888], ["O", 0.2968, 0.3697, 0.9064], ["O", 0.6178, 0.2196, 0.8244], ["O", 0.0582, 0.4891, 0.7693], ["O", 0.6655, 0.8626, 0.3258], ["Ho", 0.9792, 0.0447, 0.4234], ["Mg", 0.1714, 0.6209, 0.7755], ["Ho", 0.5861, 0.6812, 0.4032], ["Mg", 0.5343, 0.1619, 0.6791], ["O", 0.4639, 0.777, 0.6987], ["O", 0.3894, 0.0303, 0.2852], ["O", 0.2998, 0.1484, 0.0495], ["Mg", 0.768, 0.2331, 0.5364], ["O", 0.3109, 0.9104, 0.0046], ["O", 0.9298, 0.7969, 0.5451], ["O", 0.5458, 0.1205, 0.052], ["O", 0.5124, 0.4721, 0.7821], ["O", 0.0124, 0.6028, 0.0232], ["Ho", 0.1222, 0.3611, 0.4175], ["Ho", 0.7347, 0.9519, 0.4928], ["Ho", 0.3183, 0.6254, 0.4884], ["Mg", 0.6433, 0.7944, 0.7496], ["O", 0.3203, 0.5403, 0.106], ["O", 0.0159, 0.5208, 0.4923], ["O", 0.7521, 0.6539, 0.1439], ["O", 0.2123, 0.9429, 0.7736], ["O", 0.0658, 0.1472, 0.079], ["O", 0.5312, 0.5478, 0.2709], ["Ho", 0.9626, 0.1596, 0.7156], ["Ho", 0.9086, 0.5983, 0.852], ["O", 0.1412, 0.1924, 0.8244], ["O", 0.5073, 0.854, 0.1292], ["Ho", 0.4422, 0.1648, 0.4313], ["Mg", 0.1235, 0.7448, 0.9721], ["Mg", 0.4705, 0.8909, 0.564], ["Mg", 0.4208, 0.6215, 0.7618], ["Mg", 0.762, 0.9985, 0.2216], ["Mg", 0.95, 0.4345, 0.6332], ["O", 0.3405, 0.0063, 0.5321], ["O", 0.0882, 0.2956, 0.5992]]}, "run_times": ["r²SCAN and HSE06 on the channel in our DFT code, 2 runs (3 to 12 atoms): 10 to 58 s each on 16 vCPUs (AMD EPYC).", "melt, quench and vibrations of the glass with PET-MAD, 6 runs (108 atoms): 974 to 2,386 s each on 4 vCPUs (AMD EPYC, Intel Xeon).", "r²SCAN relaxation of the glass in our DFT code, 6 runs (108 atoms): 104 to 237 s each on 16 vCPUs (AMD EPYC).", "levels of the glass in our DFT code, once with HSE06 and twice with dielectric-dependent PBE0, 6 runs (108 atoms): 249 to 486 s each on 16 vCPUs (AMD EPYC, Intel Xeon).", "melt and quench of the film with PET-MAD, 16 runs (147 atoms): 894 to 2,949 s each on 4 vCPUs (AMD EPYC, Intel Xeon).", "relaxation of the sheet on the film with PET-MAD and D3, 16 runs (183 atoms): 288 to 731 s each on 4 vCPUs (AMD EPYC, Intel Xeon).", "r²SCAN+rVV10 relaxation of the stack in our DFT code, 16 runs (183 atoms): 102 to 398 s each on 16 vCPUs (AMD EPYC, Intel Xeon)."]}